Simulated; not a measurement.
{"property": "adsorption energy", "adsorbate": "ClF3", "adsorbate_name": "chlorine trifluoride", "adsorbate_formula": "ClF3", "surface": "a free sheet of graphene", "series": ["Adsorption of fluorinating gases on a free sheet of graphene, changing the gas", "Adsorption of the compounds MF3 on a free sheet of graphene, changing the central atom M", "Adsorption of ClF3 on layered materials, changing the material"], "definition": "The energy of the slab with one adsorbate, less those of the relaxed clean slab and the free adsorbate, so that a negative one means binding. It has no zero-point, thermal or spin–orbit term.", "method": "Plane-wave PAW DFT, with a dipole correction and Gaussian smearing of 0.2 eV, extrapolated to none. r²SCAN+rVV10 relaxed the slabs at a cutoff of 570 eV with a shifted 3×3 mesh. rev-vdW-DF2 and RPBE-D3 are self-consistent single points on those structures, at 510 eV. D3 is the dftd3 library's, with zero damping for RPBE. The free adsorbate is in a box, at Γ with 0.01 eV of smearing. The DFT code's cutoffs are the middle of a smooth edge, and its single points have its search for lower electronic states. The slab's runs have no spin.", "slab": "The sheet has the bulk crystal's lattice, and one atom is held so that it can't drift. Its cell has 50 C, and one adsorbate on one side, which is 0.77 per nm².", "search": "The learned potential PET-MAD with D3 and another learned potential proposed poses from 208 starts and 48 further moves. DFT took a few steps in 7 trials, and went on to relax 4. The search was for the whole molecule, and didn't look for its reactions, whose products may lie much lower. Starts were put in contact, so a barrier may lie between the gas and a structure here.", "known_errors": "Against 9 measured energies of hydrocarbons, N₂ and CO on graphite or graphene, r²SCAN+rVV10 passed our check. It missed them by 0.01 eV on average (3% of their mean), and changes between like cases by 0.02 eV (7%). The other methods' errors in the energies were 6% in rev-vdW-DF2 and 6% in RPBE-D3. None of those adsorbates had Cl or F, so this case counts as unchecked. In 76 adsorptions of molecules on silicon and, less often, its oxide and nitride, mostly weak ones, the mean differences from our values corrected to CCSD(T) were 8% (0.05 eV) for r²SCAN+rVV10, 10% for rev-vdW-DF2, 12% for ωB97M-V, 15% for RPBE-D3 and 17% for HSE06-D3. In 70 random cases, two searches that were at least as thorough as this one differed by over 0.05 eV in five (by up to 1.2 eV, or about 50%), and in a sixth only one of them found a minimum with the molecule whole. So a lower structure is missed in a few per cent or more. In 25 cases, 1.3 to 2 times the area moved the energy by 0.02 eV on average (1%), and 0.19 at most. In 27 cases on nine crystalline faces, a slab half as thick again moved it by 0.01 eV on average (1%) and 0.08 at most, but on rutile TiO₂(110) the thickness moved it by up to 0.3 eV (12%).", "adsorption_energy_eV": {"r²SCAN+rVV10": -0.39, "rev-vdW-DF2": -0.4, "RPBE-D3": -0.35}, "agreement": "The 3 functionals agree on the sign. They span 0.05 eV, or 13% of r²SCAN+rVV10's value.", "in_r²SCAN+rVV10": {"geometry": {"about": "A bond here is a distance within 0.4 Å of the sum of two covalent radii, or 0.3 Å with H.", "binding": "No atom of it is within bonding distance of the surface, and it has no ordinary hydrogen bond.", "pair_that_comes_nearest_to_a_bond_ang": {"adsorbate Cl to surface C": 2.88}, "height_of_its_lowest_F_over_the_outermost_C_ang": 2.85, "its_most_changed_bonds_free_and_adsorbed_ang": {"Cl–F": [[1.614, 1.66], [1.713, 1.736], [1.713, 1.735]]}, "largest_move_in_the_slab_but_for_H_ang": {"C": 0.06}, "shortest_distance_to_its_periodic_images_ang": 9.42}, "parts_of_the_energy_eV": {"straining_the_slab": 0.0, "straining_the_adsorbate": 0.04, "joining_the_two_in_those_shapes": -0.43}, "rVV10's_term_within_the_whole_eV": -0.17, "bader_charges_e": {"net_on_the_adsorbate's_atoms": -0.16}, "dipole_of_the_free_adsorbate_debye": 0.57, "work_function_clean_and_covered_eV": [4.27, 5.21], "vibrations": {"about": "Harmonic and unscaled. The slab is fixed. Modes against the surface are rough, and those under 100 cm⁻¹ aren't listed.", "free_per_cm": [741, 699, 522, 418, 326, 309], "adsorbed_per_cm": [645, 540, 499, 368, 331, 275], "change_of_zero_point_energy_on_adsorption_eV": 0.0}, "other_relaxed_structures": [{"binding": "No atom of it is within bonding distance of the surface, and it has no ordinary hydrogen bond.", "energy_from_the_same_zero_eV": -0.33}], "structure": {"about": "In Å, from the slab's nearest atom, with z along the outward normal.", "cell_ang": [[12.274, 0.0, 0.0], [-6.137, 10.629, 0.0], [0.0, 0.0, 21.0]], "adsorbate": ["Cl 0.25 0.14 2.86", "F -1.25 -0.74 2.86", "F 0.20 0.11 4.52", "F 1.74 1.01 2.98"], "nearest_atoms_of_the_slab": ["C 0.00 0.00 0.00", "C 1.23 0.71 -0.01", "C -2.46 -1.42 0.00", "C -1.23 -2.13 0.00", "C -2.46 0.00 0.00", "C 0.00 -1.42 -0.01", "C -1.23 0.71 -0.01", "C 1.23 2.13 0.00", "C 2.46 0.00 0.00", "C 2.46 2.84 0.01", "C 3.68 0.71 0.01", "C 3.68 2.13 0.03", "C 1.23 -2.13 0.00", "C -1.23 2.13 0.00"]}}, "orbital_levels_from_the_vacuum_eV": {"about": "An empty level within 1.2 eV of the vacuum is left out.", "r²SCAN+rVV10": {"free_adsorbate": {"highest_filled": -8.42, "lowest_empty": -4.98}}}, "runs_below": "They are those on the slab with its adsorbate, and any that ran out of memory. The references' had like inputs, and are left out with their warnings. The first steps were stopped after six on purpose, which the DFT code can call a failure.", "run_times": ["relaxations with a learned potential, and not DFT (54 atoms): 23 s on one shared H100.", "search for poses with the learned potential PET-MAD-S 1.6.0 and D3 (54 atoms): 845 s on 16 vCPUs (AMD EPYC).", "r²SCAN+rVV10 first steps from several poses in the DFT code, 2 runs (54 atoms): 473 to 670 s each on 8 vCPUs (Intel Xeon).", "r²SCAN+rVV10 relaxation, 4 runs (54 atoms): 226 to 841 s each on 8 vCPUs (AMD EPYC, Intel Xeon).", "r²SCAN+rVV10 forces at displaced structures, for vibrations, in the DFT code (54 atoms): 1,404 s on 8 vCPUs (AMD EPYC).", "r²SCAN+rVV10 single point, 2 runs (54 atoms): 39 to 92 s each on 8 vCPUs (AMD EPYC).", "rev-vdW-DF2 and RPBE single points (54 atoms): 89 s on 8 vCPUs (Intel Xeon)."]}